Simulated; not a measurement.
{"formula": "MnAsS", "space_group": "Pmn2_1", "property": "surface energy and work function", "of": {"face": "(0 0 1)", "terminations": ["As, with Mn at 0.69 Å beneath it as cut", "S, with Mn at 0.70 Å beneath it as cut"]}, "method": {"name": "r²SCAN on a slab", "program": "dft", "known_error": "In our r²SCAN tests on four faces of Fe and Ni, work functions were 0.25 to 1.0 eV too low, and Fe's mean surface energy matched measurement; other magnets' are untested."}, "notes": ["The slab was started in the crystal's magnetic order, and no other was tried at the face.", "The surface stress is rough: in our test on one face of a metal, it went from 0.8 to 1.9 N/m with the mesh and the thickness.", "The moments are sizes, for each element's outermost atoms, however deep those lie. Each is within a sphere whose radius is about 0.4 of its atom's shortest bond, so a change in that bond at the face changes the value by that alone.", "The cut breaks 5.4 Mn–As (2.57 Å) and 5.4 Mn–S (2.47 Å) bonds per nm², for the two new faces together.", "The slab's two sides differ, so its energy and stress are their means, and any pair of numbers is in the order of the terminations.", "The slab is bare and stoichiometric. A learned potential (PET-OMat) chose its cut and starting positions, from which r²SCAN relaxed it, with its middle held. A reconstruction may have been missed, and no other thickness was tried.", "The remaining notes are on the crystal's structure and ground state.", "r²SCAN can give a metal moments that are too large, or that the real one lacks, and can choose the wrong order.", "r²SCAN's large moments on Mn made several metals' volumes over 5% too large in our tests."], "caution": "The crystal's structure or ground state is in some doubt; see the notes after the results.", "structure": {"cell": {"a": 3.696, "b": 4.997, "c": 6.098}, "sites": [["Mn", "2a", 0, 0.2307, 0], ["As", "2a", 0, 0.4391, 0.3862], ["S", "2a", 0, 0.0742, 0.615]], "relaxed_in": "r²SCAN", "starting_structure": "a calculated one from the Alexandria database", "slab": {"atoms": 24, "thickness_A": 12.2, "surface_cell": {"a": 3.7, "b": 9.99, "gamma": 90.0}}}, "values": {"mean_surface_energy_J_per_m2": 0.58, "work_function_eV": [4.56, 5.02], "mean_tensile_surface_stress_averaged_over_directions_N_per_m": 1.5, "outer_atoms_move_out_from_slab_middle_A": [{"As": 0.11}, {"S": 0.07}], "moment_within_spheres_of_topmost_atoms_μB": [{"Mn": 3.8}, {"Mn": 3.96}], "their_moment_within_spheres_in_the_crystal_μB": [{"Mn": 3.79}, {"Mn": 3.79}]}, "ground_state": {"method": "r²SCAN", "program": "dft", "energy_above_hull_meV_per_atom": 219, "magnetic_order": "antiferromagnetic"}, "notes_on_the_results": {"notes": ["The remaining notes are on the crystal's structure and ground state.", "The crystal's relaxation moved far from the starting structure.", "Another structure of this formula, one built by analogy with a form of CoAsS, in space group Pca2_1, lies 10 meV per atom below the crystal."]}, "run_times": {"this_property": ["The learned potential PET-OMat, first guess at the structure, which DFT may not use (12 atoms): 10 s on 4 vCPUs (AMD EPYC).", "The learned potential PET-OMat, screening and relaxations of candidate slabs, 3 runs (at most 96 atoms): from 54 s (1 face) to 3.8 min (13 faces) on 16 vCPUs (AMD EPYC), summing to 6.0 min.", "r²SCAN relaxation in a fixed cell, 3 runs (spin-polarised, cell with vacuum): from 41 s (24 atoms, 40 k-points, 5 steps) to 2.2 min (24 atoms, 60 k-points, 11 steps) on 16 vCPUs (AMD EPYC), summing to 5.1 min.", "r²SCAN single point, 6 runs (spin-polarised): from 26 s (12 atoms, 945 k-points) to 2.9 min (60 atoms, 45 k-points, cell with vacuum) on 16 vCPUs, summing to 6.6 min.", "Together these used 4.7 vCPU-hours.", "These runs were for 3 cuts of its faces together."]}}